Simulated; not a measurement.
{"formula": "C14H10S5", "space_group": "P-1", "property": "effective masses", "method": {"name": "r²SCAN+rVV10 without spin–orbit coupling or phonons, as the bare bands' conductivity masses, averaged over each edge's carriers at 300 K", "program": "The DFT code and BoltzTraP2 26.3.1", "known_error": "We have no test on crystals of molecules, whose masses depend strongly on the functional, and whose real carriers often hop as small polarons."}, "notes": ["A carrier's mass is the harmonic mean over directions.", "The distance to the next band is the least at one k-point, among the states within 0.1 eV of the edge.", "Coordinates of k are in the reciprocal axes of the conventional cell.", "The remaining notes are on the crystal's structure and ground state.", "In a crystal of molecules, the gap in r²SCAN+rVV10 was typically 35 to 45% narrower than by G₀W₀ in our tests."], "structure": {"cell": {"a": 7.309, "b": 7.712, "c": 12.392, "alpha": 84.11, "beta": 84.32, "gamma": 78.01}, "sites": [["C", "2i", 0.0125, 0.3867, 0.3584], ["C", "2i", 0.015, 0.4926, 0.2574], ["C", "2i", 0.064, 0.9645, 0.2376], ["C", "2i", 0.0674, 0.0676, 0.1388], ["C", "2i", 0.0993, 0.8387, 0.9011], ["C", "2i", 0.1058, 0.0459, 0.7034], ["C", "2i", 0.1606, 0.4326, 0.7745], ["C", "2i", 0.1651, 0.6204, 0.596], ["C", "2i", 0.2147, 0.3246, 0.8772], ["C", "2i", 0.2238, 0.7234, 0.495], ["C", "2i", 0.2701, 0.8558, 0.8449], ["C", "2i", 0.2734, 0.9596, 0.7458], ["C", "2i", 0.3644, 0.2103, 0.3011], ["C", "2i", 0.3668, 0.3103, 0.2055], ["H", "2i", 0.0991, 0.755, 0.9769], ["H", "2i", 0.11, 0.1246, 0.6259], ["H", "2i", 0.1437, 0.8604, 0.4924], ["H", "2i", 0.139, 0.2156, 0.8944], ["H", "2i", 0.1942, 0.8925, 0.2689], ["H", "2i", 0.2004, 0.0761, 0.0933], ["H", "2i", 0.1839, 0.4072, 0.9463], ["H", "2i", 0.202, 0.6649, 0.4217], ["H", "2i", 0.3644, 0.2668, 0.8725], ["H", "2i", 0.3723, 0.7287, 0.4919], ["S", "2i", 0.2178, 0.2748, 0.4175], ["S", "2i", 0.2242, 0.5224, 0.1815], ["S", "2i", 0.3273, 0.4889, 0.6767], ["S", "2i", 0.478, 0.756, 0.9068], ["S", "2i", 0.4864, -0.0024, 0.6769]], "relaxed_in": "r²SCAN+rVV10", "starting_structure": "a measured one from the Crystallography Open Database"}, "values": {"electron_mass_mₑ": 2.2, "electron_masses_by_direction_mₑ": {"at 4° from the normal to the bc plane": 1.0, "at 2° from b": 3.0, "normal to the ab plane": 38}, "electron_density_of_states_mass_mₑ": 3.4, "effective_density_of_conduction_states_at_300_K_per_cm3": 1.6e+20, "conduction_bottom_at": "zone-boundary point k = (0.5, 0, 0)", "distance_to_the_next_conduction_band_eV": 0.0, "hole_mass_mₑ": 2.2, "hole_masses_by_direction_mₑ": {"at 19° from the normal to the bc plane": 1.1, "at 12° from [111]": 3.5, "at 15° from [11−1]": 5.8}, "hole_density_of_states_mass_mₑ": 2.5, "effective_density_of_valence_states_at_300_K_per_cm3": 9.7e+19, "valence_top_at": "zone-boundary point k = (0.5, 0.5, 0)", "distance_to_the_next_valence_band_eV": 0.0}, "ground_state": {"method": "r²SCAN+rVV10", "program": "dft", "energy_above_hull_meV_per_atom": 188, "magnetic_order": "none"}, "run_times": {"this_property": ["r²SCAN+rVV10 single point with band energies, 5 runs (58 atoms, 18 k-points): from 27 s (bands at 46 k-points) to 2.9 min (bands at 278 k-points) on 16 vCPUs (Intel Xeon), summing to 8.0 min.", "BoltzTraP2, band interpolation and Boltzmann transport (58 atoms, 4 bands, 556 irreducible k-points): 5 s on 4 vCPUs (AMD EPYC).", "Together these used 2.1 vCPU-hours."]}}